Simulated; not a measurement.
{"material": "amorphous SiO₂/largely crystalline HfO₂ with an oxide layer of 50% Ag and 50% V", "family": "dipole layers between amorphous silica and largely crystalline hafnia", "design": {"dopant": "Ag", "codopant": "V", "share": 50}, "added_cations_1e14_per_cm2": {"Ag": 3.63, "V": 3.63}, "method": "Learned potentials made this structure. NEP89 quenched the two films, and PET-MAD relaxed them, and then, with every mass set to 25 u, melted the middle of the stack at 5000 K, held it at 3200 K for 4.5 ps, cooled it to 1400 K in 9 ps and then to 100 K, and relaxed it. r²SCAN at 500 eV (PAW, Γ point, dipole correction) then relaxed it for up to 12 steps, towards 0.12 eV/Å. Atoms tagged 0 stayed where the potentials put them, and those tagged 2 moved as one body. The undoped stacks' and crystalline oxides' values were calculated beforehand in the DFT code, with the same PAW files. A threshold shift is the vacuum step of a blank, which is the same stack with a layer of HfO₂, less this stack's.", "check_against_measurements": "This method missed its check: for six elements, differences between mean shifts were 0.32 V off, where 0.25 was allowed and predicting no change gives 0.44. That supports a large change's direction, and not its size. The other quantities are unchecked. No measured shift was compared for Ag. No measured shift was compared for V.", "limits": "There is no silicon channel, gate metal or fixed charge, and the layer was put at the interface by hand. The potentials have no explicit long-range electrostatics. PET-MAD's energies favour large dipoles more than r²SCAN's do, so it probably exaggerates differences between layers. The slab's free faces can set its gap. The melt's height is fixed by an assumed volume for each oxide, which the added thickness mostly repeats.", "note": "This is one small glass. Its step scatters from glass to glass by 0.6 to 1.2 V, depending on the layer, so only the mean of many is a prediction. A state's shares are as the DFT code divides it among the atoms, and another division would give other shares.", "zero_of_the_shifts": "The blank only adds HfO₂ to HfO₂, which should shift nothing, yet its vacuum step lies 0.26 ± 0.05 V from that of the stack with no layer, for an unknown cause. So the zero of these shifts is unsure by about that much, and those from the blank were mostly more negative than the measured ones.", "threshold_shift_of_all_cells_V": {"mean": -0.588, "standard_error": 0.077, "cells": 123, "mean_from_the_stack_with_no_layer": -0.32}, "r2SCAN": {"vacuum_step_hafnia_less_silica_eV": -0.318, "slab_gap_eV": 2.151, "highest_filled_state_shares": {"O": 0.33, "Si": 0.01, "Hf": 0.01, "V": 0.01, "Ag": 0.63}, "lowest_empty_state_shares": {"O": 0.25, "Si": 0.01, "Hf": 0.04, "V": 0.69, "Ag": 0.01}, "threshold_shift_V": -1.681, "largest_force_left_eV_per_angstrom": 0.092, "dopants": {"Ag": {"effective_coordination_number": 2.38, "oxygen_bond_angstrom": 2.173, "share_of_its_oxygens_on_Si": 0.5, "share_of_its_oxygens_on_Hf": 0.38}, "V": {"effective_coordination_number": 3.78, "oxygen_bond_angstrom": 1.71, "share_of_its_oxygens_on_Si": 0.19, "share_of_its_oxygens_on_Hf": 0.69}}, "Si_O_Si_bridges": 43, "oxygens_on_one_Si": 9, "O_O_bonds": 0}, "HSE06_on_that_structure": {"vacuum_step_hafnia_less_silica_eV": -0.417, "slab_gap_eV": 3.372}, "structure_from_the_learned_potentials": {"cell_angstrom": [10.5, 10.5, 29.0], "elements": "O O O O Si O O Si O O O Si O O Si O O Si O O O O O O O O O O Si O Si O Si O O Si O Si O O O O Si O Si O O Si O O Si Si Si O O Si O O O O O Si Si O Si Si O Si Si Si O O O O O O O O O O O Hf Hf O Hf Hf O O O O O O O O O O O O O Hf O Hf O Hf O O O Hf O O O O Hf O O O O O Hf O Hf O Hf Hf Hf Hf Hf Hf Hf Hf O O O Hf Hf O O Hf O O O Hf O Hf O V V Ag O O O V O V O Ag O Ag Ag O O O O O", "tags": "10111101010011110011001101001001100010001001010101010111000000010100100111211111222121211122212122222212121112221111221211211111212212222222111211111111111111111111", "positions_angstrom": [[1.347, 1.976, 9.853], [8.316, 8.392, 5.513], [4.302, 4.944, 12.465], [1.504, 0.536, 12.241], [1.371, 2.04, 12.878], [8.755, 4.746, 12.249], [6.318, 6.711, 5.334], [3.486, 4.171, 13.672], [1.421, 1.264, 5.588], [8.311, 7.405, 12.175], [6.534, 1.057, 6.013], [5.37, 5.598, 6.026], [3.867, 9.766, 10.173], [4.295, 5.247, 9.811], [8.481, 8.92, 11.606], [0.207, 2.948, 12.242], [9.181, 1.003, 5.654], [1.27, 0.757, 8.885], [7.413, 9.712, 12.552], [8.205, 2.178, 11.856], [0.269, 9.429, 5.789], [5.67, 9.144, 5.821], [8.462, 6.862, 16.388], [3.182, 7.467, 9.105], [2.613, 5.385, 7.629], [6.531, 5.704, 11.192], [7.86, 4.992, 8.19], [8.038, 2.604, 7.371], [4.926, 5.819, 11.271], [3.978, 0.631, 5.789], [2.709, 4.539, 6.245], [8.99, 6.192, 10.079], [3.36, 8.252, 10.537], [3.137, 3.019, 6.542], [5.168, 0.045, 8.086], [8.206, 8.943, 8.413], [1.105, 9.897, 9.729], [0.126, 0.5, 6.172], [1.202, 4.577, 5.652], [2.591, 0.856, 7.958], [2.783, 2.891, 12.873], [9.595, 8.329, 7.834], [6.825, 8.054, 6.095], [4.463, 7.38, 11.347], [2.78, 1.459, 6.457], [4.51, 1.903, 9.911], [8.992, 4.563, 5.851], [8.12, 5.997, 11.455], [10.44, 6.802, 5.86], [4.467, 3.703, 14.864], [10.389, 5.257, 6.333], [1.032, 9.747, 11.364], [3.793, 6.082, 8.47], [10.021, 9.385, 11.778], [9.441, 3.649, 9.973], [7.294, 9.211, 14.133], [3.939, 5.173, 5.357], [8.042, 10.459, 7.848], [7.034, 8.044, 7.724], [0.086, 0.824, 7.784], [4.993, 6.322, 7.426], [9.786, 8.22, 6.219], [7.77, 4.099, 6.841], [8.085, 9.006, 10.021], [9.235, 4.966, 9.06], [4.222, 0.526, 9.267], [6.305, 4.276, 6.182], [5.329, 0.082, 6.463], [9.283, 3.329, 11.58], [7.97, 1.132, 6.736], [10.423, 5.112, 7.968], [2.078, 8.483, 11.511], [1.821, 0.557, 19.451], [1.747, 3.322, 19.374], [5.776, 7.092, 23.612], [9.746, 7.263, 20.108], [4.512, 3.528, 20.063], [7.347, 6.837, 18.909], [4.443, 0.297, 20.031], [7.213, 3.769, 20.009], [8.538, 1.84, 21.849], [1.818, 8.837, 23.238], [4.405, 0.089, 22.139], [1.841, 5.492, 17.433], [9.652, 3.591, 22.139], [5.903, 5.149, 19.525], [5.816, 5.335, 21.656], [9.656, 5.306, 18.18], [0.582, 1.858, 17.35], [6.933, 4.63, 17.452], [8.218, 7.087, 23.664], [2.966, 0.088, 23.662], [3.289, 5.339, 21.85], [0.678, 7.09, 15.519], [0.525, 7.09, 23.61], [4.78, 7.045, 19.835], [5.776, 3.588, 23.614], [0.568, 8.837, 21.653], [2.966, 3.588, 23.666], [1.818, 5.338, 23.238], [8.217, 0.088, 23.662], [7.07, 8.837, 23.239], [9.024, 1.2, 15.744], [1.818, 1.836, 23.238], [3.934, 9.686, 15.087], [0.566, 5.339, 21.652], [0.03, 4.475, 15.604], [1.409, 8.965, 19.606], [4.344, 7.496, 16.546], [3.289, 1.84, 21.85], [8.54, 8.838, 21.849], [8.538, 5.339, 21.848], [5.274, 3.406, 16.718], [8.595, 1.591, 18.551], [3.637, 2.373, 17.325], [7.088, 10.034, 19.617], [8.217, 3.59, 23.666], [5.816, 1.83, 21.656], [9.865, 8.491, 16.138], [0.566, 1.829, 21.654], [3.358, 6.712, 18.183], [6.631, 2.3, 15.827], [7.069, 1.836, 23.24], [3.323, 2.039, 19.231], [7.294, 0.7, 16.956], [5.238, 9.142, 19.32], [0.085, 1.804, 19.335], [0.683, 5.125, 19.47], [4.403, 3.59, 22.142], [7.062, 1.864, 19.831], [2.966, 7.088, 23.664], [5.817, 8.836, 21.656], [9.878, 10.374, 20.044], [9.655, 0.089, 22.137], [7.069, 5.338, 23.24], [3.289, 8.838, 21.849], [0.526, 3.59, 23.608], [4.404, 7.09, 22.139], [5.776, 0.089, 23.612], [0.525, 0.089, 23.61], [9.9, 3.561, 20.103], [8.757, 8.826, 19.258], [4.565, 5.086, 17.977], [9.654, 7.089, 22.137], [0.646, 10.066, 15.821], [8.14, 5.856, 17.658], [0.185, 1.189, 15.848], [2.715, 3.57, 10.09], [8.803, 8.857, 14.531], [8.425, 9.428, 17.337], [6.144, 8.07, 14.457], [5.123, 8.831, 15.772], [3.227, 8.767, 18.677], [1.24, 5.486, 15.715], [1.102, 1.889, 14.478], [3.44, 1.282, 15.321], [5.664, 9.656, 17.382], [6.363, 2.072, 10.899], [7.371, 2.205, 13.84], [2.386, 5.139, 14.36], [5.982, 1.873, 18.2], [1.894, 6.817, 19.649], [0.169, 8.644, 18.141], [6.665, 10.314, 15.148]]}, "structure_after_r2SCAN": {"cell_angstrom": [10.5, 10.5, 29.0], "elements": "O O O O Si O O Si O O O Si O O Si O O Si O O O O O O O O O O Si O Si O Si O O Si O Si O O O O Si O Si O O Si O O Si Si Si O O Si O O O O O Si Si O Si Si O Si Si Si O O O O O O O O O O O Hf Hf O Hf Hf O O O O O O O O O O O O O Hf O Hf O Hf O O O Hf O O O O Hf O O O O O Hf O Hf O Hf Hf Hf Hf Hf Hf Hf Hf O O O Hf Hf O O Hf O O O Hf O Hf O V V Ag O O O V O V O Ag O Ag Ag O O O O O", "tags": "10111101010011110011001101001001100010001001010101010111000000010100100111211111222121211122212122222212121112221111221211211111212212222222111211111111111111111111", "positions_angstrom": [[1.357, 1.988, 9.833], [8.316, 8.392, 5.513], [4.291, 4.897, 12.369], [1.531, 0.481, 12.174], [1.394, 1.99, 12.789], [8.762, 4.682, 12.217], [6.318, 6.711, 5.334], [3.503, 4.068, 13.553], [1.421, 1.264, 5.588], [8.331, 7.364, 12.16], [6.534, 1.057, 6.013], [5.37, 5.598, 6.026], [3.889, 9.761, 10.178], [4.319, 5.237, 9.777], [8.497, 8.872, 11.573], [0.245, 2.92, 12.148], [9.181, 1.003, 5.654], [1.27, 0.757, 8.885], [7.375, 9.661, 12.447], [8.26, 2.092, 11.763], [0.269, 9.429, 5.789], [5.67, 9.144, 5.821], [8.49, 6.706, 16.15], [3.193, 7.469, 9.089], [2.613, 5.385, 7.629], [6.555, 5.671, 11.16], [7.86, 4.992, 8.19], [8.038, 2.604, 7.371], [4.954, 5.799, 11.23], [3.978, 0.631, 5.789], [2.709, 4.539, 6.245], [9.014, 6.183, 10.082], [3.391, 8.238, 10.526], [3.137, 3.019, 6.542], [5.168, 0.045, 8.086], [8.206, 8.943, 8.413], [1.116, 9.885, 9.698], [0.126, 0.5, 6.172], [1.202, 4.577, 5.652], [2.591, 0.856, 7.958], [2.818, 2.797, 12.744], [9.595, 8.329, 7.834], [6.825, 8.054, 6.095], [4.505, 7.362, 11.313], [2.78, 1.459, 6.457], [4.513, 1.904, 9.896], [8.992, 4.563, 5.851], [8.139, 5.954, 11.45], [10.44, 6.802, 5.86], [4.525, 3.656, 14.707], [10.389, 5.257, 6.333], [1.045, 9.691, 11.328], [3.793, 6.082, 8.47], [10.033, 9.335, 11.73], [9.436, 3.629, 9.93], [7.276, 9.071, 13.994], [3.939, 5.173, 5.357], [8.042, 10.459, 7.848], [7.034, 8.044, 7.724], [0.086, 0.824, 7.784], [4.993, 6.322, 7.426], [9.786, 8.22, 6.219], [7.77, 4.099, 6.841], [8.087, 8.972, 10.002], [9.235, 4.966, 9.06], [4.218, 0.519, 9.267], [6.305, 4.276, 6.182], [5.329, 0.082, 6.463], [9.303, 3.282, 11.53], [7.97, 1.132, 6.736], [10.423, 5.112, 7.968], [2.085, 8.429, 11.468], [1.791, 0.369, 19.21], [1.733, 3.152, 19.187], [5.772, 6.9, 23.395], [9.756, 7.067, 19.882], [4.53, 3.317, 19.859], [7.35, 6.695, 18.659], [4.415, 0.099, 19.823], [7.212, 3.62, 19.76], [8.535, 1.649, 21.633], [1.815, 8.646, 23.021], [4.401, -0.103, 21.922], [1.778, 5.333, 17.214], [9.648, 3.399, 21.922], [5.883, 4.986, 19.306], [5.813, 5.143, 21.439], [9.603, 5.115, 17.964], [0.513, 1.764, 17.164], [6.869, 4.501, 17.196], [8.214, 6.895, 23.447], [2.962, -0.104, 23.446], [3.286, 5.147, 21.634], [0.664, 6.962, 15.269], [0.521, 6.898, 23.393], [4.766, 6.859, 19.619], [5.772, 3.396, 23.397], [0.564, 8.645, 21.436], [2.962, 3.396, 23.449], [1.814, 5.146, 23.021], [8.213, -0.104, 23.445], [7.067, 8.645, 23.022], [8.967, 1.016, 15.549], [1.815, 1.644, 23.021], [3.865, 9.324, 14.815], [0.563, 5.147, 21.435], [-0.069, 4.364, 15.379], [1.372, 8.752, 19.398], [4.4, 7.266, 16.386], [3.285, 1.648, 21.633], [8.537, 8.646, 21.632], [8.534, 5.148, 21.631], [5.232, 3.216, 16.519], [8.56, 1.39, 18.379], [3.574, 2.176, 17.138], [7.053, 9.837, 19.362], [8.213, 3.398, 23.449], [5.813, 1.638, 21.439], [9.885, 8.359, 15.942], [0.562, 1.638, 21.437], [3.331, 6.512, 17.973], [6.592, 2.088, 15.664], [7.065, 1.645, 23.023], [3.289, 1.858, 19.064], [7.231, 0.492, 16.811], [5.198, 8.949, 19.101], [0.049, 1.609, 19.144], [0.642, 4.948, 19.258], [4.4, 3.398, 21.925], [7.019, 1.724, 19.634], [2.962, 6.896, 23.447], [5.813, 8.644, 21.439], [9.867, 10.164, 19.826], [9.651, -0.103, 21.92], [7.065, 5.146, 23.023], [3.285, 8.646, 21.632], [0.522, 3.398, 23.391], [4.4, 6.898, 21.922], [5.773, -0.102, 23.395], [0.521, -0.103, 23.393], [9.875, 3.376, 19.884], [8.717, 8.622, 19.038], [4.5, 4.861, 17.816], [9.651, 6.897, 21.92], [0.668, 9.97, 15.651], [8.12, 5.692, 17.405], [0.12, 1.084, 15.671], [2.736, 3.564, 10.126], [8.805, 8.799, 14.367], [8.401, 9.24, 17.133], [6.18, 7.867, 14.256], [5.115, 8.603, 15.553], [3.184, 8.573, 18.442], [1.169, 5.344, 15.511], [1.041, 1.836, 14.364], [3.058, 0.484, 15.897], [5.594, 9.475, 17.177], [6.366, 2.019, 10.902], [7.366, 2.081, 13.709], [2.351, 4.984, 14.214], [5.931, 1.674, 18.018], [1.88, 6.63, 19.454], [0.143, 8.438, 17.915], [6.57, 10.103, 15.014]]}, "run_times": ["melt and quench of 2 cells with the learned potential PET-MAD, 64 runs (164 atoms): 2,254 to 5,257 s each on 4 vCPUs (AMD EPYC, Intel Xeon).", "r²SCAN relaxation, 126 runs (164 atoms): 85 to 1,202 s each on 16 vCPUs (AMD EPYC, Intel Xeon).", "HSE06 single point, 4 runs (164 atoms): 884 to 1,703 s each on 16 vCPUs (Intel Xeon)."]}